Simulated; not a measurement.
{"formula": "LiCaBiCl6", "space_group": "P-31c", "property": "relaxed structure and formation energy", "method": {"name": "r²SCAN+rVV10", "program": "dft"}, "notes": ["A learned potential took the relaxation's first steps, and DFT finished it. No distortion of lower symmetry was looked for, except any that an order of spins or orbitals brings, so the crystal may be unstable against one.", "The values with spin–orbit coupling rest on a further run, with no atom moved. All the others leave it out. In our tests on four compounds of Pb, formation energies lay 0.12 eV per atom below measured enthalpies on average without the coupling, and 0.03 below with it.", "The hull is built from a list of measured and predicted phases of these elements, in the same method. Most of those were relaxed by a learned potential and then loosely by DFT, which in a few left the potential's cell as it was.", "Without spin–orbit coupling, which lowers free atoms of Tl, Pb, Bi and Po, the cohesive energy is too high.", "The formation energy is relative to bcc Li, fcc Ca, rhombohedral Bi and Cl₂ molecules.", "Our list of phases has no other structure of this formula, so none was compared.", "Without spin–orbit coupling, the gap in r²SCAN+rVV10 of a compound of Pb, Bi or Po can be far wider than the real one, as it is in PbTe and Bi₂Te₃.", "With spin–orbit coupling a gap in r²SCAN+rVV10 is usually too narrow, so it needn't be nearer the real one than the gap without."], "values": {"formation_energy_eV_per_atom": -1.923, "energy_above_hull_meV_per_atom": 32, "cohesive_energy_eV_per_atom": 3.51, "band_gap_eV": 4.48, "gap_is_direct": true, "least_direct_gap_eV": 4.48, "density_g_per_cm3": 3.36, "volume_Å3_per_atom": 25.74, "magnetic_order": "none", "formation_energy_with_spin_orbit_eV_per_atom": -1.873, "band_gap_with_spin_orbit_eV": 3.33, "least_direct_gap_with_spin_orbit_eV": 3.4, "dimensions_of_bonding": 3, "is_polar": false, "nearest_neighbours_Å": {"Li–Cl": 2.65, "Bi–Cl": 2.72, "Ca–Cl": 2.72}, "neighbours": {"Li": "6 Cl at 2.65 Å [LiCl₆ octahedron, angles 86 to 94°]", "Ca": "6 Cl at 2.72 Å [CaCl₆ octahedron]", "Bi": "6 Cl at 2.72 Å [BiCl₆ octahedron]", "Cl": "1 Li at 2.65 Å, 1 Bi at 2.72 Å and 1 Ca at 2.72 Å"}, "shortest_distances_of_other_pairs_Å": {"Ca–Bi": 3.92}, "lowest_mixture_of_other_formulas": [{"formula": "BiCl3", "space_group": "Cmc2_1", "share_of_atoms": 0.444, "formation_energy_eV_per_atom": -1.23, "structure_is_from": "our own calculations"}, {"formula": "CaCl2", "space_group": "Pbca", "share_of_atoms": 0.333, "formation_energy_eV_per_atom": -2.808, "structure_is_by_analogy": true}, {"formula": "LiCl", "space_group": "Fm-3m", "share_of_atoms": 0.222, "formation_energy_eV_per_atom": -2.126, "structure_is_from": "the Materials Project"}], "energy_above_that_mixture_meV_per_atom": 32}, "structure": {"cell": {"a": 6.789, "c": 11.605}, "sites": [["Li", "2b", 0, 0, 0], ["Ca", "2c", "1/3", "2/3", 0.25], ["Bi", "2d", "2/3", "1/3", 0.25], ["Cl", "12i", 0, 0.3301, 0.6211]], "relaxed_in": "r²SCAN+rVV10", "before_relaxation": {"source": "a calculated one from the Alexandria database", "space_group": "P-31c", "cell": {"a": 6.906, "c": 11.974}, "sites": [["Li", "2b", 0, 0, 0], ["Ca", "2c", "1/3", "2/3", 0.25], ["Bi", "2d", "2/3", "1/3", 0.25], ["Cl", "12i", 0.0017, 0.3348, 0.6241]]}}, "notes_on_the_results": {"notes": ["Through its 6 Cl, Li shares corners with 6 Ca and 6 Bi. Through its 6 Cl, Ca shares edges with 3 Bi, and corners with 6 Li. Through its 6 Cl, Bi shares edges with 3 Ca, and corners with 6 Li.", "The CaCl₂ in the mixture lies 10 meV per atom below a measured form, which is in space group Pnnm (COD 1011280).", "No moments survive from a start with parallel spins.", "The band gap is direct, at A."], "on_the_method": {"known_error": "On compounds with a large volume per atom in our tests, it missed measured formation enthalpies by 0.06 eV per atom and volumes by 1.7% on average. Its competing phases and elements may have used any of our builds. Put on one zero, their energies agreed within 0.13 meV per atom in nine of ten, but about one magnetic run in fifty ended in another state."}}, "run_times": {"relaxation_and_ground_state": ["The learned potential PET-MAD, first guess at the structure, which DFT may not use (18 atoms): 15 s on 4 vCPUs (AMD EPYC).", "r²SCAN+rVV10 single point, 2 runs (18 atoms): 8 s (18 k-points) and 22 s (32 k-points, spin-polarised) on 4 vCPUs (Intel Xeon).", "r²SCAN+rVV10 single point (18 atoms, 144 k-points): 14 s on 16 vCPUs (Intel Xeon).", "r²SCAN+rVV10 relaxation (18 atoms, 32 k-points, 5 steps): 9 s on 16 vCPUs (Intel Xeon).", "r²SCAN+rVV10 single point with band energies (18 atoms, 32 k-points, bands at 24 k-points): 13 s on 16 vCPUs (Intel Xeon).", "r²SCAN+rVV10 single point with band energies (18 atoms, 32 k-points, bands at 5 k-points): 11 s on 4 vCPUs (Intel Xeon).", "r²SCAN+rVV10+SOC single point with band energies, 2 runs (18 atoms, 18 k-points): 13 s (bands at 11 k-points) and 16 s (with a search for the band edges over many further k-points) on 16 vCPUs (Intel Xeon).", "Together these used 21 vCPU-minutes."]}}